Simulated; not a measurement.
{"formula": "Rb2KScF6", "space_group": "P2_1/c", "property": "electric field gradients and quadrupole couplings", "method": {"name": "r²SCAN", "program": "dft", "known_error": "In our tests on 74 crystals, 83 quadrupole couplings of various elements lay typically 10% from the measured ones, and within 25% four times in five, though small ones can be far off."}, "notes": ["The gradients are for atoms at rest. Vzz is the tensor's principal value of largest size. A coupling is the size of eQVzz/h, for the isotope's tabulated quadrupole moment Q (Stone, IAEA, INDC(NDS)-0833, 2021). A site's number counts its element's sites in the structure's order.", "The remaining notes are on the crystal's structure and ground state.", "The gap of a halide in r²SCAN is typically 25 to 35% too narrow, by our tests."], "structure": {"cell": {"a": 6.345, "b": 6.39, "c": 10.987, "beta": 125.09}, "sites": [["Rb", "4e", 0.2567, 0.0318, 0.7501], ["K", "2a", 0, 0, 0], ["Sc", "2d", 0.5, 0, 0.5], ["F", "4e", 0.2155, 0.0193, 0.2808], ["F", "4e", 0.2785, 0.6863, 0.0318], ["F", "4e", 0.355, 0.2457, 0.0375]], "relaxed_in": "r²SCAN", "starting_structure": "a measured one from the Crystallography Open Database"}, "values": {"sites": {"Rb": {"Vzz_1e21_V_per_m2": -2.14, "asymmetry": 0.65, "isotope": "87Rb", "quadrupole_coupling_size_MHz": 6.92, "highest_NQR_line_MHz": 3.69}, "K": {"Vzz_1e21_V_per_m2": 0.29, "asymmetry": 0.28, "isotope": "39K", "quadrupole_coupling_size_MHz": 0.423, "highest_NQR_line_MHz": 0.214}, "Sc": {"Vzz_1e21_V_per_m2": 0.187, "asymmetry": 0.57, "Vzz_axis": "at 35° to its shortest bond (to F)", "isotope": "45Sc", "quadrupole_coupling_size_MHz": 0.994, "highest_NQR_line_MHz": 0.206}, "F1": {"Vzz_1e21_V_per_m2": 1.74, "asymmetry": 0.13}, "F2": {"Vzz_1e21_V_per_m2": 1.68, "asymmetry": 0.33}, "F3": {"Vzz_1e21_V_per_m2": 1.78, "asymmetry": 0.34}}}, "ground_state": {"method": "r²SCAN", "program": "dft", "energy_above_hull_meV_per_atom": 0, "magnetic_order": "none"}, "run_times": {"this_property": ["r²SCAN single point with electric field gradients (20 atoms, 96 k-points): 8 s on 16 vCPUs (AMD EPYC)."]}}